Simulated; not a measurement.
{"formula": "Au2AgSn", "space_group": "Fm-3m", "property": "relaxed structure and formation energy", "method": {"name": "r²SCAN", "program": "our DFT code", "known_error": "On alloys and other crystals with few anions or none in our tests, it missed measured formation enthalpies by 0.05 eV per atom and volumes by 1.5% on average. Its competing phases and elements may have used any of our builds. Put on one zero, their energies agreed within 0.13 meV per atom in nine of ten, but about one magnetic run in fifty ended in another state."}, "notes": ["A learned potential took the relaxation's first steps, and DFT finished it. No distortion of lower symmetry was looked for, except any that an order of spins or orbitals brings, so the crystal may be unstable against one.", "The values with spin–orbit coupling rest on a further run, with no atom moved. All the others leave it out. In our tests on six compounds, our DFT code and VASP differed by 0.01 eV per atom on average in the coupling's effect on the formation energy.", "The hull is built from a list of measured and predicted phases of these elements, in the same method. Most of those were relaxed by a learned potential and then loosely by DFT, which in a few left the potential's cell as it was.", "In our tests the cohesive energies of 22 transition metals missed by 0.4 eV per atom on average, and a compound carries its elements' errors in proportion.", "The states at the Fermi level are averaged over about 0.1 eV.", "The formation energy is relative to fcc Au, fcc Ag and grey Sn.", "Our list of phases has no other structure of this formula, so none was compared.", "r²SCAN puts grey tin, the reference for Sn, about 0.1 eV per atom too far below white tin, the metal (against the real difference in Mehl et al., arXiv:2010.07168). So a metal's formation energy can be about 0.1 eV too high for each Sn atom, as our fit to measured intermetallics also finds, with a wide scatter. That changes its energy above the hull only where elemental Sn is a competing phase."], "values": {"formation_energy_eV_per_atom": -0.026, "energy_above_hull_meV_per_atom": 78, "cohesive_energy_eV_per_atom": 3.27, "band_gap_eV": 0.0, "states_at_fermi_level_per_eV_per_atom": 0.22, "unenhanced_sommerfeld_coefficient_mJ_per_K2_per_mol_of_atoms": 0.51, "density_g_per_cm3": 13.36, "volume_Å3_per_atom": 19.28, "magnetic_order": "none", "formation_energy_with_spin_orbit_eV_per_atom": -0.012, "band_gap_with_spin_orbit_eV": 0.0, "states_at_fermi_level_with_spin_orbit_per_eV_per_atom": 0.23, "dimensions_of_bonding": 3, "is_polar": false, "nearest_neighbours_Å": {"Au–Ag": 2.93, "Au–Sn": 2.93}, "neighbours": {"Au": "4 Ag at 2.93 Å, 4 Sn at 2.93 Å and 6 Au at 3.38 Å", "Ag": "8 Au at 2.93 Å and 6 Sn at 3.38 Å", "Sn": "8 Au at 2.93 Å and 6 Ag at 3.38 Å"}, "lowest_mixture_of_other_formulas": [{"formula": "AgAu", "space_group": "P4/mmm", "share_of_atoms": 0.5, "formation_energy_eV_per_atom": -0.079, "structure_is_by_analogy": true}, {"formula": "AuSn", "space_group": "P6_3/mmc", "share_of_atoms": 0.5, "formation_energy_eV_per_atom": -0.13, "structure_is_from": "the Materials Project"}], "energy_above_that_mixture_meV_per_atom": 78}, "structure": {"cell": {"a": 6.757}, "sites": [["Au", "8c", 0.25, 0.25, 0.25], ["Ag", "4a", 0, 0, 0], ["Sn", "4b", 0.5, 0.5, 0.5]], "relaxed_in": "r²SCAN", "before_relaxation": {"source": "a calculated one from the Alexandria database", "space_group": "Fm-3m", "cell": {"a": 6.822}, "sites": [["Au", "8c", 0.25, 0.25, 0.25], ["Ag", "4a", 0, 0, 0], ["Sn", "4b", 0.5, 0.5, 0.5]]}}, "notes_on_the_results": {"notes": ["No lower state came from starting with parallel spins."]}, "run_times": {"relaxation_and_ground_state": ["The learned potential PET-MAD, first guess at the structure, which DFT may not use (4 atoms): 8 s on 4 vCPUs (AMD EPYC).", "Our DFT code, r²SCAN single point, 4 runs (4 atoms): from 5 s (432 k-points, light settings) to 8 s (5×5×5 k-mesh, spin-polarised) on 4 vCPUs, summing to 25 s.", "Our DFT code, r²SCAN relaxation, 2 runs (4 atoms, 5 steps): 7 s (8×8×8 k-mesh) and 17 s (14×14×14 k-mesh) on 4 vCPUs.", "Our DFT code, r²SCAN single point with band energies (4 atoms, 8×8×8 k-mesh, bands at 108 k-points): 17 s on 4 vCPUs (Intel Xeon).", "Our DFT code, r²SCAN single point with density of states (4 atoms, 12×12×12 k-mesh): 19 s on 4 vCPUs (Intel Xeon).", "Our DFT code, r²SCAN+SOC single point with density of states (4 atoms, 12×12×12 k-mesh): 15 s on 16 vCPUs (Intel Xeon).", "Together these used 10 vCPU-minutes."]}}